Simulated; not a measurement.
{"formula": "AgIn5S8", "space_group": "C2", "property": "relaxed structure and formation energy", "method": {"name": "r²SCAN+rVV10", "program": "dft"}, "notes": ["A learned potential took the relaxation's first steps, and DFT finished it. No distortion of lower symmetry was looked for, except any that an order of spins or orbitals brings, so the crystal may be unstable against one.", "The hull is built from a list of measured and predicted phases of these elements, in the same method. Most of those were relaxed by a learned potential and then loosely by DFT, which in a few left the potential's cell as it was.", "In our tests the cohesive energies of 22 transition metals missed by 0.4 eV per atom on average, and a compound carries its elements' errors in proportion.", "A label such as In1 counts that element's sites, in the structure's order.", "The formation energy is relative to fcc Ag, fcc In and orthorhombic S₈.", "r²SCAN+rVV10 puts Cu's and Ag's filled d levels too high, so such a compound's gap is typically 0.6 to 1.1 eV too narrow, and can close."], "values": {"formation_energy_eV_per_atom": -0.667, "energy_above_hull_meV_per_atom": 64, "cohesive_energy_eV_per_atom": 3.6, "band_gap_eV": 0.96, "gap_is_direct": true, "least_direct_gap_eV": 0.96, "density_g_per_cm3": 4.42, "volume_Å3_per_atom": 25.21, "magnetic_order": "none", "dimensions_of_bonding": 3, "is_polar": true, "nearest_neighbours_Å": {"In–S": 2.43, "Ag–S": 2.52}, "neighbours": {"Ag": "4 S (2 at 2.52 and 2 at 2.53 Å) [AgS₄ tetrahedron, angles 103 to 113°]", "In1, In2, In3 and In4": "4 S at 2.43 to 2.54 Å [InS₄ tetrahedron, angles 101 to 118°]", "S1 and S3": "3 In at 2.48 to 2.54 Å", "S2 and S4": "2 In at 2.43 to 2.44 Å and 1 Ag at 2.52 to 2.53 Å"}, "shortest_distances_of_other_pairs_Å": {"In–In": 3.77, "Ag–In": 3.8}, "lowest_mixture_of_other_formulas": [{"formula": "In2S3", "space_group": "I4_1/amd", "share_of_atoms": 0.714, "formation_energy_eV_per_atom": -0.772, "structure_is_from": "the Materials Project"}, {"formula": "AgInS2", "space_group": "I-42d", "share_of_atoms": 0.286, "formation_energy_eV_per_atom": -0.554, "structure_is_from": "the Materials Project"}], "energy_above_that_mixture_meV_per_atom": 43}, "measured": ["Measured on AgIn5S8 (alloy, Fd-3m): band gap 1.8 eV (optical absorption).", "Measured on AgIn5S8 (cubic spinel, Fd-3m): band gap 1.8 eV (300 K, direct).", "Measured on AgIn5S8 (alloy, Fd-3m): band gap 1.9 eV (20 K, optical absorption edge).", "Measured on Ag0.5In2.5S4 (alloy, spinel, Fd-3m): density 4.92 g/cm³ (X-ray density).", "Measured on AgIn5S8 (spinel, Fd-3m): density 4.85 g/cm³ (experimental, not X-ray).", "Measured on AgIn5S8 (spinel, Fd-3m): density 4.85 g/cm³ (directly measured, not X-ray)."], "structure": {"cell": {"a": 7.953, "b": 11.136, "c": 7.97, "beta": 90.45}, "sites": [["Ag", "2a", 0, 0, 0], ["In", "2a", 0, 0.4814, 0], ["In", "2b", 0, 0.0067, 0.5], ["In", "2b", 0, 0.4903, 0.5], ["In", "4c", 0.2383, 0.2426, 0.2394], ["S", "4c", 0.0086, 0.6235, 0.2487], ["S", "4c", 0.0263, 0.134, 0.7463], ["S", "4c", 0.244, 0.8627, 0.4899], ["S", "4c", 0.2481, 0.858, 0.0194]], "relaxed_in": "r²SCAN+rVV10", "before_relaxation": {"source": "a guess, made by putting other elements into another crystal's structure, and relaxing or resizing it with learned potentials", "space_group": "C2", "cell": {"a": 8.034, "b": 11.212, "c": 8.054, "beta": 90.49}, "sites": [["Ag", "2a", 0, 0, 0], ["In", "2a", 0, 0.4821, 0], ["In", "2b", 0, 0.0083, 0.5], ["In", "2b", 0, 0.4931, 0.5], ["In", "4c", 0.2385, 0.2441, 0.2412], ["S", "4c", 0.005, 0.6233, 0.2485], ["S", "4c", 0.0211, 0.1331, 0.7455], ["S", "4c", 0.2447, 0.8665, 0.4936], ["S", "4c", 0.2491, 0.8605, 0.0136]]}}, "notes_on_the_results": {"notes": ["Through its 4 S, Ag shares corners with 8 In. Through their 4 S, In1, In2 and In4 each share corners with 2 Ag and 6 In (In–S–In 102 to 110°). Through its 4 S, In3 shares corners with 8 In (In–S–In 103 to 108°).", "The crystal lies 64 meV per atom above another structure of this formula, one from the Materials Project in space group F-43m. That structure has a formation energy of −0.731 eV per atom and 22.7 Å³ per atom, and is listed with 14 atoms in its primitive cell. On its own mesh of k-points, that structure's gap is 0.5 eV in r²SCAN+rVV10 (a full calculation, which looks between those k-points, may find it up to 1 eV narrower, or closed).", "The relaxed crystal is itself among the listed phases, one built by analogy with a form of AgIn₅Se₈.", "No moments survive from a start with parallel spins.", "The band gap is direct, at Γ."], "on_the_method": {"known_error": "On compounds with a large volume per atom in our tests, it missed measured formation enthalpies by 0.06 eV per atom and volumes by 1.7% on average. Its competing phases and elements may have used any of our builds. Put on one zero, their energies agreed within 0.13 meV per atom in nine of ten, but about one magnetic run in fifty ended in another state."}}, "run_times": {"relaxation_and_ground_state": ["The learned potential PET-MAD, first guess at the structure, which DFT may not use (14 atoms): 12 s on 4 vCPUs (Intel Xeon).", "r²SCAN+rVV10 single point (14 atoms, 30 k-points, spin-polarised): 33 s on 4 vCPUs (AMD EPYC).", "r²SCAN+rVV10 single point (14 atoms, 128 k-points): 13 s on 16 vCPUs (AMD EPYC).", "r²SCAN+rVV10 relaxation (14 atoms, 60 k-points, 6 steps): 16 s on 16 vCPUs (AMD EPYC).", "r²SCAN+rVV10 single point with band energies, 2 runs (14 atoms, 60 k-points): 11 s (bands at 15 k-points) and 19 s (bands at 118 k-points) on 16 vCPUs (AMD EPYC).", "Together these used 19 vCPU-minutes."]}}